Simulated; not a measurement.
{"formula": "Mg4Ta2O9", "space_group": "P-3c1", "property": "the electronic and static permittivities, Born charges and optical vibrations at Γ", "method": {"name": "the dielectric response, starting from the crystal as relaxed in BLYP", "program": "our DFT code", "run_in": "BLYP", "as_run": ["Our DFT code calculated the response to a field and the vibrations at Γ by perturbation theory in BLYP, for the relaxed crystal."], "by_quantity": ["birefringence: BLYP, of the electrons alone, at long wavelengths; in size", "refractive index: BLYP, of the electrons alone, at long wavelengths"], "in_general": "Perturbation theory gives the electronic permittivity and, except in most magnets, the Born charges. Where it can't take the ground state's functional, another stands in. Harmonic vibrations give the ions' part. Against measurements, r²SCAN's electronic permittivity was typically 5% off (HSE06's 2%), at worst 31% high or 66% low, and the top frequency 3%. Across 120 crystals, r²SCAN's static permittivity was typically 4% off below 20, and 21% above. Our DFT code gives the electrons' response and force constants. A repeat uses VASP. Our own scripts take slopes where runs give only forces or Berry phases, impose symmetry and sum rules, find the modes, and apply Gonze and Lee's formulas."}, "notes": ["Our DFT code calculated the response to a field and the vibrations at Γ by perturbation theory in BLYP, for the relaxed crystal."], "values": {"electronic_permittivity": 3.75, "static_permittivity": 13.8, "refractive_index": 1.937, "birefringence": 0.019, "lowest_optical_vibration_at_Γ_in_cm⁻¹": 70, "highest_vibration_at_Γ_without_the_longitudinal_shift_in_cm⁻¹": 776, "highest_vibration_at_Γ_with_the_longitudinal_shift_in_cm⁻¹": 776}, "structure": {"cell": {"a": 5.236, "c": 14.307}, "sites": [["Mg", "4d", "1/3", "2/3", 0.0162], ["Mg", "4d", "1/3", "2/3", 0.308], ["Ta", "4c", 0, 0, 0.1427], ["O", "6f", 0.2888, 0, 0.25], ["O", "12g", 0.028, 0.3444, 0.9154]], "relaxed_in": "BLYP", "starting_structure": "a measured one from the Crystallography Open Database"}, "notes_on_the_results": {"notes": ["Electronic permittivity ε∞, with the ions held: 3.78 in the plane of a and b and 3.70 along c, with a mean of 3.75. Well below the gap and above the vibrations, the mean gives a refractive index of 1.937, and the birefringence is 0.019, with the lower index for a field along c.", "Born charges in e, as means over directions: Mg1 +2.53, Mg2 +2.11 (principal values +1.57, +2.38 and +2.38), Ta +5.06, O1 −2.14 (principal values −2.67, −2.35 and −1.38), O2 −2.17 (principal values −3.57, −1.61 and −1.31).", "Static permittivity, with the ions free and the cell held: 13.2 in the plane of a and b and 15.1 along c, with a mean of 13.8. Of the 10.1 that the ions add to the mean, 2.65 comes from the vibration at 272 cm⁻¹ (kinetic energy 78% O and 12% Mg), 2.07 from that at 280 cm⁻¹ (51% Mg and 47% O) and 0.85 from that at 353 cm⁻¹ (88% O and 11% Mg). The lowest vibration that adds 0.1 or more is at 70 cm⁻¹ (70% Ta, 16% O and 14% Mg), and adds 0.15. The polar vibrations' mean frequency, weighted by what each adds and taken over inverse squares, is 272 cm⁻¹.", "Optical vibrations at Γ, without the longitudinal shift, run from 70 to 776 cm⁻¹, and number 87. The lowest one's kinetic energy is 70% Ta, 16% O and 14% Mg, and the highest one's 97% O. With the field that a long polar wave brings, the polar vibrations reach 766 cm⁻¹ at most, so the highest frequency is still the 776 of one that isn't polar."]}, "run_times": {"this_calculation": ["Our DFT code, BLYP DFPT Γ-point phonons, permittivity and Born charges with their ground state (30 atoms, 36 k-points, 36-point k-mesh for the field's response in a reduced basis): 3.0 min on 16 vCPUs (AMD EPYC)."]}}